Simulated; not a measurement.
{"title": "Diffusion of Cu through TaC, by C vacancies", "series": ["Cu in conducting carbides, on a non-metal's site", "Guests in TaC, on the C site"], "method": "Plane-wave PAW DFT in our DFT code, in a neutral periodic cell of the ideal crystal, of fixed size, at 0 K, with no zero-point energy or spin–orbit coupling. The learned potential PET-OMat-S 1.0 proposed starting structures, and gives none of the values. r²SCAN relaxed them with quicker settings: a 2×2×2 k-mesh, a smearing of 0.2 eV, coarser grids, larger cores for a host's late metals, and plane waves that fade out around 390 eV. r²SCAN's energies are single points at those structures, on a 5×5×5 mesh (interpolated from a coarser one) with that cutoff at 450 eV and a search for lower electronic and magnetic states, and are extrapolated from a smearing of 0.1 eV to none. PBEsol, RPBE and optB86b-vdW gave single points on the coarse mesh, with spin only where r²SCAN has moments and with those structures stretched to each one's own lattice, and take r²SCAN's correction for the mesh. HSE06 did likewise at r²SCAN's lattice, for r²SCAN's lowest form and highest saddle alone, though a hybrid on so coarse a mesh is unreliable in a conductor. Tantalum has 13 valence electrons.", "search": "The potential found 6 forms and tried 35 paths between them. r²SCAN then made 7 relaxations, screened the saddles that could matter by single points, and made 2 climbing-image elastic bands, from bent starts. No saddle's vibrations were calculated. The search allows one vacancy, within 5.7 Å of the guest, and at most one host atom on a wrong site, so it leaves out clusters of vacancies. This is diffusion through the perfect lattice, while in a real film grain boundaries are often much faster.", "definitions": "The migration barrier is the highest saddle of the lowest path found on which the guest can travel without end, over the defect's lowest form. The pair has to travel as a whole, so the vacancy must also get round the guest, or leave it and come back. A binding energy is positive where the two attract. The activation energies are the highest saddle over the lone guest on its site, with and without the cost of making the vacancy, and hold at low temperature while few guests are paired. But where a vacancy costs less than the binding energy, most guests on these sites are paired in equilibrium, so the one with equilibrium vacancies counts from the pair, and equals the migration barrier. Clusters aren't allowed for. A guest that prefers another sort of site has to pay that difference too. A removed host atom goes to a reservoir at either of two limits. Each is where the host meets that pure element (body-centred cubic Ta; diamond) or, if that comes first, where the other element's vacancies cost nothing. Each method has its own limits, which are named as in r²SCAN. These are outer bounds, which ignore antisites, the host's other compounds and any that the guest would form. A relaxation volume is by how much the defect would swell a free crystal, and directions are on the conventional cell's three axes.", "known_errors": "Against measurements, the main method's activation energies with equilibrium vacancies, taken at a pure element's chemical potential or midway between the two and not at these records' narrower limits, were 51% off on average (2.25 eV, and at worst 101% too high, for Mo in MoSi₂) for 10 cases in TiC, ZrC, NbC, NiAl, MoSi₂, TiSi₂, CoSi₂ and TiN, and 9 were too high. That misses our mark for the values. The other functionals erred alike. The cell's size and the search's limits explain a part. The rest, which wasn't tested, is probably that real samples are off stoichiometry, and diffuse by clusters of defects or along boundaries. So diffusion in a real film may be many decades faster. The barrier wasn't checked apart from the other terms. In tests, a final mesh 1.6 times as dense moved 9 barriers by 0.01 eV on average (0.4% of their size, and 0.03 eV at most), and 21 vacancies' formation energies by 0.03 eV on average (1.4% of their size, and 0.13 eV at most). Cells of twice the size moved 14 barriers by 0.09 eV on average (3.0% of their size, and 0.39 eV at most), and 12 vacancies' formation energies by 0.07 eV on average (2.3% of their size, and 0.29 eV at most). VASP in our DFT code's place moved 7 barriers by 0.01 eV on average (0.3% of their size, and 0.02 eV at most), and 4 vacancies' formation energies by 0.01 eV on average (0.3% of their size, and 0.02 eV at most). The search can miss a lower path or form. Of 53 routes that a test searched again, twice as hard and with other potentials, 4 ended with a saddle or a resting form over 0.1 eV lower, and 2 with one that much higher, by up to 23% of the barrier. Binding energies are less sure in proportion. The denser mesh moved 7 of them by 0.03 eV on average (9% of their size, and 0.06 eV at most), and the larger cells moved 10 by 0.04 eV (10%, and 0.14 eV at most).", "host": {"name": "TaC", "structure": "rock salt", "space_group": "Fm-3m (225)", "r²SCAN lattice constants, Å": [4.462, 4.462, 4.462], "r²SCAN bulk modulus, GPa": 336, "supercell": "128 sites, at least 12.62 Å from their images", "formation energy, eV per atom": {"r²SCAN": -0.74, "PBEsol": -0.68, "RPBE": -0.65, "optB86b-vdW": -0.7}, "r²SCAN mean Bader charges, e": {"Ta": 2.01, "C": -2.01}, "r²SCAN chemical potentials, in eV from the pure elements'": {"Ta-rich (where C vacancies cost nothing)": {"Ta": -0.85, "C": -0.63}, "C-rich": {"Ta": -1.48, "C": 0.0}}}, "values": {"migration barrier, eV": {"r²SCAN": 2.81, "PBEsol": 2.88, "RPBE": 2.65, "optB86b-vdW": 2.85, "HSE06": 2.9}, "vacancy's formation energy, eV": {"against pure C": {"r²SCAN": 0.63, "PBEsol": 0.43, "RPBE": 0.42, "optB86b-vdW": 0.6}, "Ta-rich (where C vacancies cost nothing)": {"r²SCAN": 0.0, "PBEsol": 0.0, "RPBE": 0.0, "optB86b-vdW": 0.0}, "C-rich": {"r²SCAN": 0.63, "PBEsol": 0.43, "RPBE": 0.42, "optB86b-vdW": 0.6}}, "activation energy with equilibrium vacancies, eV": {"Ta-rich (where C vacancies cost nothing)": {"r²SCAN": 2.81, "PBEsol": 2.88, "RPBE": 2.65, "optB86b-vdW": 2.85}, "C-rich": {"r²SCAN": 3.38, "PBEsol": 3.25, "RPBE": 2.99, "optB86b-vdW": 3.39}}, "binding energy of the lowest pair, eV": {"r²SCAN": 0.07, "PBEsol": 0.06, "RPBE": 0.08, "optB86b-vdW": 0.07}, "activation energy at a fixed concentration of vacancies, eV": {"r²SCAN": 2.74, "PBEsol": 2.82, "RPBE": 2.57, "optB86b-vdW": 2.79}, "r²SCAN binding energy of a pair 5.46 Å apart, eV": 0.07, "the path's highest hop that moves the guest": {"in which": "the guest moves 3.05 Å", "its top over the lowest pair, eV": {"r²SCAN": 2.66, "PBEsol": 2.76, "RPBE": 2.59, "optB86b-vdW": 2.79}}, "directions": "That barrier is for travel in all three dimensions.", "agreement": "r²SCAN, PBEsol, RPBE and optB86b-vdW put the migration barrier from 2.65 to 2.88 eV, a spread of 8% of r²SCAN's value."}, "rates": {"about": "Each is log₁₀ of a rate in s⁻¹, as ν exp(−E/kT) with that functional's energy. ν is 17 THz, the frequency in a sine-shaped well of the limiting hop's r²SCAN height, length and mass. That leaves out the entropy and the number of equivalent hops, which can add two or more decades, and an error of 0.1 eV is 0.75 decades at 400 °C.", "one pair's passages over the highest saddle": {"100 °C": {"r²SCAN": -24.7, "PBEsol": -25.7, "RPBE": -22.5, "optB86b-vdW": -25.3}, "400 °C": {"r²SCAN": -7.8, "PBEsol": -8.3, "RPBE": -6.6, "optB86b-vdW": -8.1}, "800 °C": {"r²SCAN": 0.0, "PBEsol": -0.3, "RPBE": 0.8, "optB86b-vdW": -0.2}}}, "the lowest form, in r²SCAN": {"form": "The guest is on a site of C, 0.01 Å from its centre. Empty site: C (5.5 Å from the guest).", "guest's nearest atoms' distances, Å": {"Ta": [2.4, 2.4, 2.41, 2.41, 2.41, 2.41]}, "guest's Bader charge, e": -1.08, "guest's Bader volume, Å³": 13.8, "guest's moment, μB": 0.0, "relaxation volume, Å³": 7.2, "atoms around the guest (x y z from it, Å)": "Ta -2.40 0.00 0.00; Ta 0.00 -2.40 0.00; Ta 0.02 0.02 -2.41; Ta 0.00 2.41 0.01; Ta 2.41 0.00 0.01; Ta 0.03 0.03 2.41; C -2.23 -2.23 0.00; C -2.23 0.00 2.23; C 0.00 -2.23 2.23; C 2.24 2.24 0.00; C 0.00 -2.24 -2.24; C -2.24 0.00 -2.24; C -2.23 2.24 0.00; C 2.24 -2.23 0.00; C 0.01 2.24 2.24; C 2.24 0.01 2.24; C 2.24 0.00 -2.24; C 0.00 2.24 -2.24"}, "the highest saddle, in r²SCAN": {"on a hop in which": "an atom of C moves 1.88 Å", "that atom's nearest atoms' distances, Å": {"Cu": [1.98], "Ta": [2.0, 2.07, 2.07], "C": [2.52]}, "guest's nearest atoms' distances, Å": {"C": [1.98], "Ta": [2.38, 2.42, 2.43, 2.43, 2.43, 2.46]}, "guest's Bader charge, e": -0.88, "guest's Bader volume, Å³": 12.9, "guest's moment, μB": 0.0, "relaxation volume, Å³": 12.0, "atoms around the guest (x y z from it, Å)": "C 1.28 0.58 1.39; Ta -0.01 2.38 -0.14; Ta -0.07 -2.41 -0.12; Ta -2.43 0.00 -0.11; Ta -0.27 -0.14 2.41; Ta 2.42 -0.03 -0.24; Ta -0.07 -0.02 -2.46; C 2.17 -2.23 -0.10; C -0.09 -2.24 2.15; C -2.28 2.22 -0.08; C -2.38 -0.02 2.16; C -0.05 2.23 -2.31; C 2.24 2.30 -0.18; C -2.31 -2.25 -0.10; C 2.19 -0.01 -2.38; C -0.06 -2.25 -2.33; C -2.29 -0.01 -2.32"}, "path": {"about": "Energies here are r²SCAN's with the quicker settings, over form A, which is the lowest with the final ones. These hops can be repeated without end, and each round advances the guest by 1.58 Å along [1 0 1] on average.", "forms": {"A": {"energy, eV": 0.0, "form": "The guest is on a site of C, 0.01 Å from its centre. Empty site: C (5.5 Å from the guest)."}, "B": {"energy, eV": 0.25, "form": "The guest is on a site of C, 0.05 Å from its centre. Empty site: C (3.1 Å from the guest)."}, "C": {"energy, eV": 2.53, "form": "The guest is on a site of C, 0.02 Å from its centre. Empty or shared sites: C (3.1 Å from the guest), C (3.1 Å from the guest). An atom of C lies off the sites, 1.88 Å from the guest."}}, "hops": [{"from": "B", "to": "C", "in which": "an atom of C moves 1.88 Å", "top, eV": 2.83}, {"from": "C", "to": "B", "in which": "an atom of C moves 1.88 Å", "top, eV": 2.83}, {"from": "B", "to": "B", "in which": "the guest moves 3.05 Å", "top, eV": 2.62}]}, "run_times": ["r²SCAN relaxation of the perfect supercell, in our DFT code (128 atoms): 65 s on 16 vCPUs (AMD EPYC).", "r²SCAN single points at the full cutoff, on the fine mesh with a search for lower electronic states, and on the coarse mesh, in our DFT code, 6 runs (127 to 128 atoms): 529 to 1,213 s each on 16 vCPUs (AMD EPYC).", "single points in PBEsol, RPBE, optB86b-vdW, in our DFT code, 4 runs (127 to 128 atoms): 106 to 352 s each on 8 vCPUs (AMD EPYC).", "relaxations of a reference crystal or molecule in each functional, in our DFT code, 8 runs (1 to 8 atoms): 5 to 21 s each on 8 vCPUs (AMD EPYC).", "a search for forms and paths with the learned potential PET-OMat-S 1.0, which only proposes structures (127 atoms): 452 s on 8 vCPUs (Intel Xeon).", "a stretch of the search for the lowest path, which is many r²SCAN relaxations and elastic bands, in our DFT code (127 atoms): 791 s on 16 vCPUs (AMD EPYC).", "single points in HSE06, in our DFT code (127 atoms): 47 s on one H200.", "a search for single sites' forms with the learned potential PET-OMat-S 1.0, which only proposes structures, 2 runs (127 to 128 atoms): 90 to 240 s each on 4 vCPUs (AMD EPYC, Intel Xeon).", "r²SCAN relaxations of one site, in our DFT code, 2 runs (127 to 128 atoms): 63 s each on 8 vCPUs (AMD EPYC)."]}